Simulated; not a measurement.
{"formula": "Ba4Ga4SnSe12", "space_group": "P-42_1c", "property": "relaxed structure and ground state", "method": {"name": "optB86b-vdW", "program": "VASP 6.6.1", "in_general": "The crystal is relaxed with density functional theory in VASP, a plane-wave PAW code, using optB86b-vdW, a nonlocal van der Waals functional, with spin. DFT starts from a learned potential's guess (PET-MAD or PET-OMat) where that lies near the starting structure, and from the starting structure too where the guess goes far. A few collinear magnetic orders are tried wherever a moment survives, and the relaxation keeps the starting symmetry unless such an order lowers it. All this is at 0 K, for perfectly ordered crystals, without zero-point energy, spin–orbit coupling or a Hubbard U. VASP gives the energies, forces and stresses, and our own optimiser moves the atoms and the cell, with the stress corrected for the finite cutoff."}, "values": {"volume_Å3_per_atom": 28.94, "density_g_per_cm3": 5.18, "formation_energy_eV_per_atom": -1.208, "band_gap_eV": 1.31, "least_direct_gap_eV": 1.31, "magnetic_order": "none"}, "structure": {"cell": {"a": 13.705, "c": 6.471}, "sites": [["Ba", "8e", 0.0195, 0.3069, 0.4518], ["Ga", "8e", 0.1431, 0.7562, 0.9464], ["Sn", "2a", 0, 0, 0], ["Se", "8e", 0.0129, 0.6408, 0.9546], ["Se", "8e", 0.0918, 0.8948, 0.734], ["Se", "8e", 0.1947, 0.7962, 0.2966]], "relaxed_in": "optB86b-vdW", "starting_structure": "a measured one from the Crystallography Open Database", "before_relaxation": {"space_group": "P-42_1c", "cell": {"a": 13.607, "c": 6.509}, "sites": [["Ba", "8e", 0.0213, 0.3015, 0.4539], ["Ga", "8e", 0.1412, 0.7594, 0.9468], ["Sn", "2a", 0, 0, 0], ["Se", "8e", 0.0125, 0.6402, 0.9571], ["Se", "8e", 0.0877, 0.899, 0.7508], ["Se", "8e", 0.1962, 0.793, 0.2931]]}}, "measured": ["Measured at 153 K: a = 13.607 Å and c = 6.509 Å (Yin et al., Dalton Transactions, 2014; COD 7033349). The relaxed volume is 0.8% larger. In the measured cell, the relaxed fractional coordinates put every atom within 0.14 Å of its measured place. One Sn atom's 4 nearest Se in the measured crystal lie at a mean of 2.44 Å, and in the relaxed one the same atoms lie at a mean of 2.57 Å. Either the calculation or the measurement may be at fault, since published coordinates are often much less sure than the cell."], "notes_on_the_results": {"notes": ["Relaxed Ba₄Ga₄SnSe₁₂: space group P-42_1c, 42 atoms in the primitive cell, 28.94 Å³ per atom, 5.18 g/cm³", "Neighbours: Ba has 9 Se (8 at 3.28 to 3.65 and 1 at 4.24 Å) and 3 Ga (1 at 3.84, 1 at 3.99 and 1 at 4.05 Å) [1 more Se at 4.87 Å]. Ga has 4 Se at 2.39 to 2.46 Å [GaSe₄ tetrahedron, angles 101 to 116°]. Sn has 4 Se at 2.57 Å [SnSe₄ tetrahedron, angles 96 to 117°]. Se1 has 1 Ga at 2.39 Å and 4 Ba at 3.28 to 3.36 Å. Se2 has 1 Ga at 2.45 Å, 1 Sn at 2.57 Å (Ga–Se–Sn 102°) and 2 Ba at 3.39 and 3.65 Å. Se3 has 2 Ga at 2.44 and 2.46 Å (106° apart) and 3 Ba (1 at 3.38, 1 at 3.41 and 1 at 4.24 Å). The shortest Ga–Sn distance is 3.89 Å and Ga–Ga 3.91 Å.", "Formation energy: −1.208 eV per atom, from bcc Ba (space group Im-3m), α-Ga (space group Cmce), white Sn (space group I4_1/amd; optB86b-vdW puts this form 23 meV per atom lower than grey Sn) and trigonal Se (space group P3_121).", "Magnetism: no moments survive from a start with parallel spins.", "Band gap (optB86b-vdW): 1.31 eV, direct, at Γ."]}, "run_times": {"this_calculation": ["The learned potential PET-MAD, first guess at the structure, which DFT may not use (42 atoms): 18 s on 4 vCPUs (AMD EPYC).", "VASP, optB86b-vdW single point, 2 runs (42 atoms): 5.4 min (4 k-points, spin-polarised, light settings) and 7.1 min (24 k-points) on 32 vCPUs.", "The learned potential PET-OMat, finite-difference Hessian to precondition DFT's relaxation (42 atoms): 10 s on 4 vCPUs (Intel Xeon).", "VASP, optB86b-vdW relaxation (42 atoms, 4 k-points, 4 steps): 9.3 min on 32 vCPUs (Intel Xeon).", "VASP, optB86b-vdW single point with band energies (42 atoms, 8 k-points, bands at 51 k-points): 33 min on 32 vCPUs (Intel Xeon).", "Together these used 29 vCPU-hours."]}}